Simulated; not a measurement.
{"formula": "Ca2Cu5Si3", "space_group": "Ibam", "property": "relaxed structure and formation energy", "method": {"name": "r²SCAN", "program": "dft", "known_error": "On alloys and other crystals with few anions or none in our tests, it missed measured formation enthalpies by 0.05 eV per atom and volumes by 1.5% on average. Its competing phases and elements may have used any of our builds. Put on one zero, their energies agreed within 0.13 meV per atom in nine of ten, but about one magnetic run in fifty ended in another state."}, "notes": ["A learned potential took the relaxation's first steps, and DFT finished it. No distortion of lower symmetry was looked for, except any that an order of spins or orbitals brings, so the crystal may be unstable against one.", "The hull is built from a list of measured and predicted phases of these elements, in the same method. Most of those were relaxed by a learned potential and then loosely by DFT, which in a few left the potential's cell as it was.", "In our tests the cohesive energies of 22 transition metals missed by 0.4 eV per atom on average, and a compound carries its elements' errors in proportion.", "The states at the Fermi level are averaged over about 0.1 eV.", "A label such as Cu1 counts that element's sites, in the structure's order.", "The formation energy is relative to fcc Ca, fcc Cu and diamond Si.", "Our list of phases has no other structure of this formula, so none was compared."], "values": {"formation_energy_eV_per_atom": -0.314, "energy_above_hull_meV_per_atom": 45, "cohesive_energy_eV_per_atom": 4.08, "band_gap_eV": 0.0, "states_at_fermi_level_per_eV_per_atom": 0.36, "unenhanced_sommerfeld_coefficient_mJ_per_K2_per_mol_of_atoms": 0.85, "density_g_per_cm3": 5.0, "volume_Å3_per_atom": 16.02, "magnetic_order": "none", "dimensions_of_bonding": 3, "is_polar": false, "nearest_neighbours_Å": {"Cu–Si": 2.34, "Ca–Cu": 2.95}, "neighbours": {"Ca": "10 Cu at 2.95 to 3.21 Å and 6 Si at 3.05 to 3.24 Å [1 more Si at 3.65 Å]", "Cu1": "4 Si at 2.40 Å, 4 Cu (2 at 2.86 and 2 at 2.88 Å) and 4 Ca at 3.14 Å", "Cu2": "3 Si (2 at 2.36 and 1 at 2.77 Å), 5 Cu (2 at 2.47, 1 at 2.86 and 2 at 2.88 Å) and 4 Ca (2 at 3.16 and 2 at 3.21 Å)", "Cu3": "3 Si (1 at 2.34 and 2 at 2.37 Å), 2 Cu at 2.47 Å and 4 Ca (1 at 2.95 and 3 at 3.11 Å)", "Si1": "6 Cu (4 at 2.37 and 2 at 2.77 Å), 2 Si at 2.88 Å and 4 Ca at 3.24 Å [distorted cuboctahedron]", "Si2": "5 Cu (1 at 2.34, 2 at 2.36 and 2 at 2.40 Å) and 4 Ca (1 at 3.05, 1 at 3.10 and 2 at 3.11 Å) [1 more Ca at 3.65 Å]"}, "lowest_mixture_of_other_formulas": [{"formula": "CaCu4Si", "space_group": "Cmmm", "share_of_atoms": 0.48, "formation_energy_eV_per_atom": -0.246, "structure_is_from": "our own calculations"}, {"formula": "CaCu2Si2", "space_group": "I4/mmm", "share_of_atoms": 0.4, "formation_energy_eV_per_atom": -0.432, "structure_is_from": "the Materials Project"}, {"formula": "Ca2CuSi3", "space_group": "Fmmm", "share_of_atoms": 0.12, "formation_energy_eV_per_atom": -0.568, "structure_is_by_analogy": true}], "energy_above_that_mixture_meV_per_atom": 45}, "structure": {"cell": {"a": 9.879, "b": 11.267, "c": 5.755}, "sites": [["Ca", "8j", 0.2439, 0.1253, 0], ["Cu", "4a", 0, 0, 0.25], ["Cu", "8g", 0, 0.2539, 0.25], ["Cu", "8j", 0.1383, 0.385, 0], ["Si", "4b", 0.5, 0, 0.25], ["Si", "8j", 0.1254, 0.8703, 0]], "relaxed_in": "r²SCAN", "before_relaxation": {"source": "a calculated one from the Alexandria database", "space_group": "Ibam", "cell": {"a": 10.047, "b": 11.311, "c": 5.768}, "sites": [["Ca", "8j", 0.2448, 0.1258, 0], ["Cu", "4a", 0, 0, 0.25], ["Cu", "8g", 0, 0.2533, 0.25], ["Cu", "8j", 0.1396, 0.3856, 0], ["Si", "4b", 0.5, 0, 0.25], ["Si", "8j", 0.1267, 0.8706, 0]]}}, "notes_on_the_results": {"notes": ["The relaxed crystal is itself among the listed phases, one from Alexandria.", "No lower state came from starting with parallel spins."]}, "run_times": {"relaxation_and_ground_state": ["The learned potential PET-MAD, first guess at the structure, which DFT may not use (20 atoms): 8 s on 4 vCPUs (AMD EPYC).", "r²SCAN single point, 5 runs (20 atoms): from 13 s (96 k-points, light settings) to 99 s (288 k-points) on 4 vCPUs, summing to 3.1 min.", "r²SCAN relaxation (20 atoms, 144 k-points, 4 steps): 68 s on 4 vCPUs (Intel Xeon Platinum 8488C).", "r²SCAN single point with band energies (20 atoms, 144 k-points, bands at 139 k-points): 37 s on 16 vCPUs (Intel Xeon).", "Together these used 27 vCPU-minutes."]}}